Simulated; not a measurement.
{"formula": "Ti5CoNi4", "space_group": "P4/mmm", "property": "magnetic ground state among collinear orders", "method": {"name": "r²SCAN", "program": "dft", "known_error": "On metals of V to Ni other than oxides and halides in our tests, it told rightly whether a magnet has a net moment or is an antiferromagnet in 82 of 96, made strong magnets' net moments 14% too large on average, and gave moments to 13 of 22 that have no magnetic order. Its competing phases and elements may have used any of our builds. Put on one zero, their energies agreed within 0.13 meV per atom in nine of ten, but about one magnetic run in fifty ended in another state."}, "notes": ["The moments are spins alone, and a site's is that within a sphere whose radius is about 0.4 of its atom's shortest bond.", "A label such as Ti1 counts that element's sites, in the structure's order.", "Moments that are too large can reverse the polarisation's sign, as they do in iron.", "r²SCAN puts the magnetic metals Cr, Fe and Co too low in energy beside many of their compounds, so one that has been made can seem unstable, most of all where that element is among its competing phases.", "In our tests r²SCAN made most magnetic metals' net moments too large, a few by over half. A weak moment can be several times too large, and even a large one may not be real."], "caution": "Some of these results are doubtful; see the notes after them.", "values": {"magnetic_order": "ferrimagnetic", "kind_of_order_is_decided_in_this_method": false, "net_moment_μB_per_formula_unit": 1.11, "magnetisation_T": 0.097, "site_moments_μB": {"Ti1": 0.05, "Ti2": 0.59, "Ti3": 0.14, "Co": -1.36, "Ni1": 0.1, "Ni2": 0.08}, "spin_polarisation_at_fermi_level_percent": -15, "list_of_orders": [{"order": "the ground state's order (spins opposed in none of the Ti2–Ti2 pairs at 2.94 Å, all of the Co–Ti2 pairs at 5.09 Å and none of the Ti2–Ti2 pairs at 6.27 Å)", "energy_meV_per_magnetic_atom": -14.3}, {"order": "spins opposed in none of the Ti2–Ti2 pairs at 2.94 Å, all of the Co–Ti2 pairs at 5.09 Å and all of the Ti2–Ti2 pairs at 6.27 Å", "energy_meV_per_magnetic_atom": -13.9}, {"order": "spins opposed in none of the Ti2–Ti2 pairs at 2.94 Å, half of the Co–Ti2 pairs at 5.09 Å and all of the Ti2–Ti2 pairs at 6.27 Å", "energy_meV_per_magnetic_atom": -8.2}, {"order": "parallel spins", "energy_meV_per_magnetic_atom": 0}]}, "structure": {"cell": {"a": 2.944, "c": 15.496}, "sites": [["Ti", "1a", 0, 0, 0], ["Ti", "2g", 0, 0, 0.2012], ["Ti", "2g", 0, 0, 0.4021], ["Co", "1d", 0.5, 0.5, 0.5], ["Ni", "2h", 0.5, 0.5, 0.0908], ["Ni", "2h", 0.5, 0.5, 0.3113]], "relaxed_in": "r²SCAN", "starting_structure": "a calculated one from the Alexandria database"}, "ground_state": {"method": "r²SCAN", "program": "dft", "energy_above_hull_meV_per_atom": 55}, "notes_on_the_results": {"notes": ["By their coarse meshes of k-points, the list's energies can be several meV off.", "The polarisation is averaged over about 0.1 eV, and is negative since it favours the minority spin.", "The magnetic order is undecided, since the lowest states are too close to rank with confidence. One of them has opposed spins and no net moment, and the values are for another.", "This is the lowest state found from 11 collinear starts. The list's distances and energies, per Co, are from rougher runs with fewer k-points, on the structure relaxed from parallel spins. With the two compared states relaxed and with the full k-points, this state lies 20 meV per Co below parallel spins. The list leaves out further states, from −7.5 up."]}}